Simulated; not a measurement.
{"formula": "Y2AgAu3", "space_group": "P-3m1", "property": "orbital make-up of the electronic states", "method": {"name": "r²SCAN, with Löwdin's projections of the states", "program": "our DFT code", "known_error": "In our tests on 61 crystals, our DFT code and VASP agreed within 0.05 eV on a centre and 1 point on a share nine times in ten, but another choice of orbitals often changes a share by 10 to 60% of itself, and typically moves a centre by 0.1 eV, or by 0.3 for an early metal's d and 0.7 for a metal's p."}, "notes": ["Our DFT code projects the states on free atoms' orbitals, made orthogonal by Löwdin's method, and our own script averages over energy, so counts and shares are approximate.", "A shell's centre is the mean energy of the middle 80% of its filled states, over all its element's atoms, and its marks are the means around their 10% and 90% points. Its count includes its share of the bonds, so a formally empty shell has one too.", "Energies are from the Fermi level, and states are counted down to −12 eV, or −17 for Y 4d. A shell may have gaps between its marks, so its centre is a mean and needn't be a level. Weight in a distant band can pull a mark far out, and the centre too.", "Densities of states are of both spins, and are converged to about 5%, except beside narrow peaks and in dips. Those at the Fermi level are averaged over about 0.1 eV, so beside a steep edge they take in its tail.", "The d shell of Y is wide enough to take in part of the neighbours' states, so its weight in the filled states and at the Fermi level can be too high.", "These states are calculated without spin–orbit coupling, which would split Au 5d."], "caution": "Some of these results are doubtful; see the notes after them.", "structure": {"cell": {"a": 4.968, "c": 11.934}, "sites": [["Y", "1a", 0, 0, 0], ["Y", "1b", 0, 0, 0.5], ["Y", "2d", "1/3", "2/3", 0.1907], ["Ag", "2d", "1/3", "2/3", 0.6763], ["Au", "2c", 0, 0, 0.2468], ["Au", "2d", "1/3", "2/3", 0.4363], ["Au", "2d", "1/3", "2/3", 0.932]], "relaxed_in": "r²SCAN", "starting_structure": "a calculated one from the Alexandria database"}, "values": {"filled_shells": {"Y 4d": {"electrons_per_atom": 2.2, "centre_eV": -2.88, "lower_mark_eV": -5.9, "upper_mark_eV": -0.3}, "Ag 4d": {"electrons_per_atom": 9.8, "centre_eV": -4.64, "lower_mark_eV": -5.8, "upper_mark_eV": -3.6}, "Au 5d": {"electrons_per_atom": 9.6, "centre_eV": -4.92, "lower_mark_eV": -5.8, "upper_mark_eV": -3.8}}, "states_at_the_fermi_level_per_eV_per_atom": 0.54, "mean_states_per_eV_per_atom_in_ranges_from_the_fermi_level": {"−1.5 to 0 eV": 0.37, "−0.3 to 0 eV": 0.54, "0 to 0.3 eV": 0.51, "0 to 1.5 eV": 0.52}, "shares_at_the_fermi_level_percent": {"Y 4d": 51, "Au 5d": 6, "Ag 4d": 1, "the rest": 41}, "states_at_the_fermi_level_per_eV_per_atom_of_its_element": {"Y 4d": 0.84, "Ag 4d": 0.048, "Au 5d": 0.065}}, "ground_state": {"method": "r²SCAN", "program": "our DFT code", "energy_above_hull_meV_per_atom": 58, "magnetic_order": "none"}, "notes_on_the_results": {"notes": ["Within 1.5 eV of the Fermi level the density of states, per eV and atom and averaged over about 0.1 eV, is highest (0.71) at +0.75 eV. It stays above half of that from −0.68 to +1.43 eV. Within 1.5 eV of the Fermi level it is lowest (0.22) at the lower end of that range.", "The rest of the states lies in shells that aren't named, such as most elements' outer s, or in no orbital, as between the atoms. At the Fermi level it is so large that the named shells are a poor description. Most metals' empty p shells aren't projected on, so their neighbours' counts and shares take in part of that weight.", "The remaining notes are on the crystal's structure and ground state.", "The crystal lies 58 meV per atom above another structure of this formula, one from OQMD in space group P4mm."]}, "run_times": {"this_property": ["Our DFT code, r²SCAN single point with density of states (12 atoms, 192 k-points, 1,350-point k-mesh for the density of states): 23 s on 16 vCPUs (Intel Xeon)."]}}